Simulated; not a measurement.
{"formula": "LaCo8Si5", "space_group": "I4/mcm", "property": "magnetic ground state among collinear orders", "method": {"name": "r²SCAN", "program": "dft", "known_error": "On metals of V to Ni other than oxides and halides in our tests, it told rightly whether a magnet has a net moment or is an antiferromagnet in 82 of 96, made strong magnets' net moments 14% too large on average, and gave moments to 13 of 22 that have no magnetic order. Its competing phases and elements may have used any of our builds. Put on one zero, their energies agreed within 0.13 meV per atom in nine of ten, but about one magnetic run in fifty ended in another state."}, "notes": ["The moments are spins alone, and a site's is that within a sphere whose radius is about 0.4 of its atom's shortest bond.", "A label such as Co1 counts that element's sites, in the structure's order.", "The polarisation is averaged over about 0.1 eV.", "Moments that are too large can reverse the polarisation's sign, as they do in iron.", "r²SCAN puts the magnetic metals Cr, Fe and Co too low in energy beside many of their compounds, so one that has been made can seem unstable, most of all where that element is among its competing phases.", "In our tests r²SCAN made most magnetic metals' net moments too large, a few by over half. A weak moment can be several times too large, and even a large one may not be real."], "caution": "Some of these results are doubtful; see the notes after them.", "structure": {"cell": {"a": 7.768, "c": 11.58}, "sites": [["La", "4a", 0, 0, 0.25], ["Co", "16k", 0.0602, 0.2015, 0], ["Co", "16l", 0.1176, 0.6176, 0.323], ["Si", "4d", 0, 0.5, 0], ["Si", "16l", 0.1779, 0.6779, 0.1293]], "relaxed_in": "r²SCAN", "starting_structure": "a calculated one from the Materials Project"}, "values": {"magnetic_order": "ferromagnetic", "kind_of_order_is_decided_in_this_method": true, "net_moment_μB_per_formula_unit": 9.04, "magnetisation_T": 0.6, "site_moments_μB": {"Co1": 1.63, "Co2": 0.82, "Si1": -0.03}, "spin_polarisation_at_fermi_level_percent": 70, "list_of_orders": [{"order": "parallel spins", "energy_meV_per_magnetic_atom": 0}, {"order": "spins opposed in none of the Co1–Co1 pairs at 2.31 Å, all of the Co2–Co2 pairs at 2.49 Å, none of the Co1–Co2 pairs at 2.52 Å and none of the Co2–Co2 pairs at 4.10 Å", "energy_meV_per_magnetic_atom": 16.4}, {"order": "spins opposed in none of the Co1–Co1 pairs at 2.31 Å, none of the Co2–Co2 pairs at 2.49 Å, half of the Co1–Co2 pairs at 2.52 Å and none of the Co2–Co2 pairs at 4.10 Å", "energy_meV_per_magnetic_atom": 17.5}, {"order": "spins opposed in all of the Co1–Co1 pairs at 2.31 Å, none of the Co2–Co2 pairs at 2.49 Å, none of the Co1–Co2 pairs at 2.52 Å and none of the Co2–Co2 pairs at 4.10 Å (0.7 μB on Co)", "energy_meV_per_magnetic_atom": 123}]}, "ground_state": {"method": "r²SCAN", "program": "dft", "energy_above_hull_meV_per_atom": 33}, "notes_on_the_results": {"notes": ["By their coarse meshes of k-points, the list's energies can be several meV off.", "This is the lowest state found from 25 collinear starts. The list's distances and energies, per Co, are from rougher runs with fewer k-points, on the structure relaxed from parallel spins. With the two compared states relaxed and with the full k-points, the best other state (spins opposed in none of the Co1–Co1 pairs at 2.31 Å, half of Co2–Co2 at 2.49 Å, none of Co1–Co2 at 2.52 Å and none of Co2–Co2 at 4.10 Å) lies 4.4 meV per Co higher. The list leaves out further states, from +18.7 up."]}}